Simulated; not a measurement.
{"formula": "TiTa5C6", "space_group": "C2/m", "property": "Bader charges", "method": {"name": "r²SCAN, with Bader's analysis of the density", "program": "our DFT code", "known_error": "In our tests on over 100 crystals, our DFT code's and VASP's mean charges of an element differed by 0.01 e in the median, and by about 0.3 e at most, in perchlorates, where our DFT code's match a calculation with all the electrons."}, "notes": ["A Bader charge is not an oxidation state: in a salt it's usually smaller, and in an alloy it also counts how the atoms share the space.", "Our own script averages the atoms' charges, and gives any maximum of the density on a bond between two like atoms of a non-metal or metalloid to those atoms.", "Electrons between the atoms, as in an electride, count as an atom's unless the density has a maximum there.", "The values leave out spin–orbit coupling."], "structure": {"cell": {"a": 5.44, "b": 9.424, "c": 5.439, "beta": 109.46}, "sites": [["Ti", "2a", 0, 0, 0], ["Ta", "2d", 0, 0.5, 0.5], ["Ta", "4g", 0, 0.3334, 0], ["Ta", "4h", 0, 0.1647, 0.5], ["C", "4i", 0.2482, 0, 0.7523], ["C", "8j", 0.2485, 0.1656, 0.2491]], "relaxed_in": "r²SCAN", "starting_structure": "a calculated one from the Alexandria database"}, "values": {"mean_charges_e": {"Ti": 1.76, "Ta": 2.02, "C": -1.98}, "mean_basin_volumes_Å3": {"Ti": 8.0, "Ta": 10.7, "C": 11.7}}, "ground_state": {"method": "r²SCAN", "program": "our DFT code", "energy_above_hull_meV_per_atom": 0, "magnetic_order": "none"}, "run_times": {"this_property": ["Our DFT code, r²SCAN single point with Bader charges (12 atoms, 9×9×9 k-mesh): 19 s on 16 vCPUs (AMD EPYC)."]}}